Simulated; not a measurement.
{"formula": "MgV2O2F6", "space_group": "C2", "property": "effective masses", "method": {"name": "r²SCAN+U without spin–orbit coupling or phonons, as the bare bands' conductivity masses, averaged over each edge's carriers at 300 K", "program": "The DFT code and BoltzTraP2 26.3.1"}, "notes": ["A carrier's mass is the harmonic mean over directions.", "The distance to the next band is the least at one k-point, among the states within 0.1 eV of the edge.", "A density-of-states mass is that of one band with both spins which would hold as many carriers.", "The moments are held in their order, which a real crystal may have lost at 300 K. Another order, even of nearly the same energy, can halve or double a heavy mass.", "Values are capped at 50 mₑ. A heavier mass is only rough, and the interpolation's noise can make it far too light.", "These masses can depend strongly on the U, and with the same U two codes differed by a quarter in one of our tests. Real carriers in such a crystal may hop as small polarons, which are left out.", "Coordinates of k are in the reciprocal axes of the conventional cell.", "The remaining notes are on the crystal's structure and ground state.", "In our tests on five chlorides and bromides, the gap in r²SCAN with a U was up to 1.5 eV too narrow. We have tested no fluoride, whose gap may be several eV too narrow.", "r²SCAN+U can choose the wrong magnetic order, or give one to a crystal that really has none.", "A U can give moments to a compound with one d electron that really has none, as it does the metal SrVO₃, and VO₂, whose ions really pair."], "caution": "Some of these results are doubtful; see the notes after them.", "values": {"electron_mass_mₑ": 5.7, "electron_masses_by_direction_mₑ": {"along b": 2.3, "at 5° from c": 14, "at 5° from the normal to the bc plane": "over 50"}, "electron_density_of_states_mass_mₑ": 5.5, "effective_density_of_conduction_states_at_300_K_per_cm3": 3.2e+20, "conduction_bottom_at": "Γ", "distance_to_the_next_conduction_band_of_its_spin_eV": 0.39, "distance_to_the_conduction_bottom_of_the_other_spin_eV": 0.86, "hole_mass_mₑ": 16, "hole_masses_by_direction_mₑ": {"at 23° from [101]": 9.8, "along b": 13, "at 27° from c": "over 50"}, "hole_density_of_states_mass_mₑ": 11, "effective_density_of_valence_states_at_300_K_per_cm3": 8.8e+20, "valence_top_at": "zone-boundary point k = (1, 0, 0)", "distance_to_the_next_valence_band_of_its_spin_eV": 0.08, "distance_to_the_valence_top_of_the_other_spin_eV": 1.89}, "structure": {"cell": {"a": 13.388, "b": 4.59, "c": 4.718, "beta": 106.05}, "sites": [["Mg", "2a", 0, 0, 0], ["V", "4c", 0.196, 0.4892, 0.2331], ["O", "4c", 0.2049, 0.2578, 0.5045], ["F", "4c", 0.0852, 0.7399, 0.273], ["F", "4c", 0.0919, 0.2909, 0.9334], ["F", "4c", 0.2015, 0.7887, 0.9177]], "relaxed_in": "r²SCAN+U (U = 1 eV on V)", "starting_structure": "a calculated one from the Materials Project"}, "ground_state": {"method": "r²SCAN+U", "program": "dft", "energy_above_hull_meV_per_atom": 90, "magnetic_order": "ferromagnetic", "kind_of_order_is_decided_in_this_method": false}, "notes_on_the_results": {"notes": ["Electrons, whose edge lies at Γ: 2.27 mₑ along b, 13.9 at 5° from c and 84 at 5° from the normal to the bc plane, with a harmonic mean of 5.72. Their density-of-states mass, that of one band with both spins which would hold as many carriers as all their valleys do, is 5.49 mₑ. At the edge's own wavevector, the next band of its spin lies 0.59 eV higher. Among the states within 0.1 eV of the edge, that vertical distance falls to about 0.39 eV. The other spin's edge lies about 0.86 eV higher.", "Holes, whose edge lies at the zone-boundary point k = (1, 0, 0): 9.80 mₑ at 23° from [101], 13.0 along b and 77 at 27° from c, with a harmonic mean of 15.6. Their density-of-states mass, that of one band with both spins which would hold as many carriers as all their valleys do, is 10.7 mₑ. At the edge's own wavevector, the next band of its spin lies 0.25 eV lower. Among the states within 0.1 eV of the edge, that vertical distance falls to about 0.08 eV. The other spin's edge lies about 1.89 eV lower.", "The gap of these bands, 1.60 eV, is well under HSE06's, 3.25, but HSE06 can overstate the gaps of such compounds, so either may be the nearer.", "The remaining notes are on the crystal's structure and ground state.", "Another structure of this formula, one from the Materials Project in space group P1, lies 28 meV per atom below the crystal.", "The magnetic order is undecided, since the lowest states are too close to rank with confidence."], "on_the_method": {"known_error": "We have no test on magnets or on bands as narrow as its electrons' and holes', whose masses depend strongly on the functional and the U, and whose real carriers often hop as small polarons."}}, "run_times": {"this_property": ["r²SCAN+U single point with band energies, 4 runs (11 atoms, 288 k-points, spin-polarised): from 19 s (bands at 112 k-points) to 35 s (bands at 320 k-points) on 16 vCPUs (AMD EPYC), summing to 1.8 min.", "BoltzTraP2, band interpolation and Boltzmann transport (11 atoms, 4 bands, 358 irreducible k-points): 5 s on 4 vCPUs (AMD EPYC).", "Together these used 30 vCPU-minutes."]}}